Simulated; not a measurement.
{"formula": "Zr2RuPd", "space_group": "P4/mmm", "property": "orbital make-up of the electronic states", "method": {"name": "r²SCAN, with Löwdin's projections of the states", "program": "our DFT code", "known_error": "In our tests on 61 crystals, our DFT code and VASP agreed within 0.05 eV on a centre and 1 point on a share nine times in ten, but another choice of orbitals often changes a share by 10 to 60% of itself, and typically moves a centre by 0.1 eV, or by 0.3 for an early metal's d and 0.7 for a metal's p."}, "notes": ["Our DFT code projects the states on free atoms' orbitals, made orthogonal by Löwdin's method, and our own script averages over energy, so counts and shares are approximate.", "A shell's centre is the mean energy of the middle 80% of its filled states, over all its element's atoms, and its marks are the means around their 10% and 90% points. Its count includes its share of the bonds, so a formally empty shell has one too.", "Energies are from the Fermi level, and states are counted down to −12 eV, or −17 for Zr 4d. A shell may have gaps between its marks, so its centre is a mean and needn't be a level. Weight in a distant band can pull a mark far out, and the centre too.", "Densities of states are of both spins, and are converged to about 5%, except beside narrow peaks and in dips. Those at the Fermi level are averaged over about 0.1 eV, so beside a steep edge they take in its tail.", "The rest of the states lies in shells that aren't named, such as most elements' outer s, or in no orbital, as between the atoms. Most metals' empty p shells aren't projected on, so their neighbours' counts and shares take in part of that weight."], "values": {"filled_shells": {"Zr 4d": {"electrons_per_atom": 2.9, "centre_eV": -2.8, "lower_mark_eV": -4.7, "upper_mark_eV": -0.4}, "Ru 4d": {"electrons_per_atom": 7.4, "centre_eV": -2.88, "lower_mark_eV": -4.3, "upper_mark_eV": -1.6}, "Pd 4d": {"electrons_per_atom": 9.2, "centre_eV": -3.9, "lower_mark_eV": -4.9, "upper_mark_eV": -2.3}}, "states_at_the_fermi_level_per_eV_per_atom": 0.79, "mean_states_per_eV_per_atom_in_ranges_from_the_fermi_level": {"−1.5 to 0 eV": 0.48, "−0.3 to 0 eV": 0.77, "0 to 0.3 eV": 0.82, "0 to 1.5 eV": 1.11}, "shares_at_the_fermi_level_percent": {"Zr 4d": 60, "Ru 4d": 15, "Pd 4d": 11, "the rest": 15}, "states_at_the_fermi_level_per_eV_per_atom_of_its_element": {"Zr 4d": 0.95, "Ru 4d": 0.47, "Pd 4d": 0.34}}, "structure": {"cell": {"a": 3.249, "c": 6.801}, "sites": [["Zr", "2g", 0, 0, 0.2409], ["Ru", "1c", 0.5, 0.5, 0], ["Pd", "1d", 0.5, 0.5, 0.5]], "relaxed_in": "r²SCAN", "starting_structure": "a calculated one from the Alexandria database"}, "ground_state": {"method": "r²SCAN", "program": "our DFT code", "energy_above_hull_meV_per_atom": 62, "magnetic_order": "none"}, "notes_on_the_results": {"notes": ["Within 1.5 eV of the Fermi level the density of states, per eV and atom and averaged over about 0.1 eV, is highest (1.28) at +1.35 eV. Within 1.5 eV of the Fermi level it is lowest (0.26) at −0.95 eV."]}, "run_times": {"this_property": ["Our DFT code, r²SCAN single point with density of states (4 atoms, 605 k-points, 4,000-point k-mesh for the density of states): 18 s on 4 vCPUs (AMD EPYC)."]}}